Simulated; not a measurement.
{"formula": "BaCaMgSbP", "space_group": "Cmc2_1", "property": "dielectric response", "method": {"name": "r²SCAN perturbation theory for the field, and r²SCAN+rVV10 finite displacements for the vibrations, at 0 K", "program": "dft", "known_error": "In our tests against measurements, in r²SCAN, electronic permittivities of main-group and closed-shell compounds were typically 4% too high (65 crystals), and static ones under 20 were 4% off (85, mostly measured at room temperature)."}, "notes": ["In our tests on crystals that have gaps under 1.5 eV and no Pb or Bi, the electronic permittivity was up to 40% off.", "The indices and the reflectance, at normal incidence, hold well below the gap and above the vibrations, and the polarisability is by Clausius and Mossotti's relation. A single permittivity is a mean over directions, and the single index and the reflectance follow from the mean electronic permittivity. The principal indices are listed lowest first, and the birefringence is their spread.", "Tensors have x along a and y in the plane of a and b, and a Born tensor is that of the atom at its site's listed position, with a row for each direction of the field.", "The listed frequencies are harmonic, at Γ and transverse, with each degenerate set given once. Stability away from Γ wasn't calculated.", "The static permittivity is for a cell that keeps its shape, so it leaves out any part from a piezoelectric strain.", "The values leave out spin–orbit coupling.", "The remaining notes are on the crystal's structure and ground state.", "Without spin–orbit coupling, a narrow gap in r²SCAN+rVV10 of a compound of Sb, Te, Hg or Tl can be too wide as well as too narrow."], "caution": "Some of these results are doubtful; see the notes after them.", "values": {"static_permittivity": 15.3, "electronic_permittivity": 8.25, "ionic_permittivity": 7.1, "refractive_index": 2.87, "principal_refractive_indices": [2.859, 2.867, 2.89], "birefringence": 0.031, "reflectance_below_the_gap": 0.234, "electronic_polarisability_Å3_per_formula_unit": 25.4, "static_permittivity_tensor": [[13.8, 0, 0], [0, 15.7, 0], [0, 0, 16.6]], "electronic_permittivity_tensor": [[8.17, 0, 0], [0, 8.22, 0], [0, 0, 8.35]], "born_charges_e": [{"site": "Ba", "mean": 2.55, "tensor": [[2.28, 0, 0], [0, 3.36, 0.39], [0, 0.33, 2.0]]}, {"site": "Ca", "mean": 2.05, "tensor": [[2.25, 0, 0], [0, 1.51, 0.16], [0, 0.06, 2.39]]}, {"site": "Mg", "mean": 1.7, "tensor": [[1.86, 0, 0], [0, 1.46, 0.11], [0, -0.09, 1.78]]}, {"site": "Sb", "mean": -2.99, "tensor": [[-3.06, 0, 0], [0, -2.83, -0.41], [0, -0.03, -3.08]]}, {"site": "P", "mean": -3.31, "tensor": [[-3.33, 0, 0], [0, -3.51, 0.04], [0, 0.02, -3.08]]}], "infrared_active_frequencies_cm-1": [46, 83, 84, 88, 102, 104, 115, 137, 140, 159, 164, 167, 169, 188, 189, 211, 236, 242, 249, 274, 292, 300], "permittivity_that_each_adds": [0.85, 0.06, 0.42, 0.12, 0.06, 0.07, 1.32, 0.0, 0.08, 0.09, 0.34, 0.42, 0.0, 0.86, 0.26, 0.25, 0.71, 0.3, 0.04, 0.34, 0.0, 0.51], "other_optical_frequencies_cm-1": [71, 101, 148, 162, 299], "highest_polar_longitudinal_frequency_cm-1": 332}, "structure": {"cell": {"a": 4.514, "b": 17.364, "c": 7.668}, "sites": [["Ba", "4a", 0, 0.2166, 0], ["Ca", "4a", 0, 0.0333, 0.3654], ["Mg", "4a", 0, 0.4073, 0.1951], ["Sb", "4a", 0, 0.4344, 0.5741], ["P", "4a", 0, 0.1574, 0.6087]], "relaxed_in": "r²SCAN+rVV10", "starting_structure": "a calculated one from the Open Quantum Materials Database"}, "ground_state": {"method": "r²SCAN+rVV10", "program": "dft", "energy_above_hull_meV_per_atom": 21, "magnetic_order": "none"}, "notes_on_the_results": {"notes": ["The least direct gap is only 1.14 eV in r²SCAN+rVV10, whose gaps are usually too narrow, so the electronic permittivity and the figures that grow with it may be too large. In our tests r²SCAN's ε∞ was 7% above measurement in GaAs, but 29% in Cu₂O, whose band edge has d states.", "Of the 7.10 that the ions add to the mean permittivity, 1.32 comes from the vibration at 115 cm⁻¹ (kinetic energy 53% Sb and 37% Ba), 0.86 from that at 188 cm⁻¹ (64% Ca and 20% P) and 0.85 from that at 46 cm⁻¹ (55% Ba and 36% Sb). The polar vibrations' mean frequency, weighted by what each adds and taken over inverse squares, is 101 cm⁻¹.", "The lowest optical vibration's kinetic energy is 55% Ba and 36% Sb, and the highest one's 55% Mg and 44% P."]}, "run_times": {"this_property": ["r²SCAN+rVV10 finite-difference Γ-point phonons with their ground state (10 atoms, 80 k-points): 99 s on 16 vCPUs (AMD EPYC).", "r²SCAN DFPT permittivity and Born charges with their ground state (10 atoms, 80 k-points, 270-point k-mesh for the density and further k-points of its own for the field's response): 75 s on 16 vCPUs (AMD EPYC).", "Together these used 46 vCPU-minutes."]}}